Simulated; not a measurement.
{"formula": "PbMnOsO6", "space_group": "P-31c", "property": "magnetic ground state among collinear orders", "method": {"name": "r²SCAN+U (U = 1.7 eV on Mn)", "program": "dft", "known_error": "On oxides and halides with a U in our tests, it told rightly whether a magnet has a net moment or is an antiferromagnet in 158 of 184, missed measured ordered moments by 0.3 μB on average, and gave an order to 10 of 11 that really have none. Its competing phases and elements may have used any of our builds. Put on one zero, their energies agreed within 0.13 meV per atom in nine of ten, but about one magnetic run in fifty ended in another state."}, "notes": ["The moments are spins alone, and a site's is that within a sphere whose radius is about 0.4 of its atom's shortest bond. That holds only a third to three quarters of a 4d or 5d ion's spin.", "The values with spin–orbit coupling rest on a further run, with no atom moved and the spins started along c. All the others leave it out.", "The magnetic orders were compared without spin–orbit coupling, which is strong on Os, and can change which is lowest."], "caution": "Some of these results are doubtful; see the notes after them.", "values": {"magnetic_order": "antiferromagnetic", "kind_of_order_is_decided_in_this_method": false, "net_moment_μB_per_formula_unit": 0.0, "site_moments_μB": {"Mn": [2.59, -2.59], "Os": [0.82, -0.82], "O": [0.1, -0.1, 0.07, -0.07, 0.03, -0.03]}, "with_spin_orbit": {"sizes_of_spin_moments_μB": {"Mn": 2.59, "Os": 0.77}}, "without_it_on_the_same_k_points": {"sizes_of_spin_moments_μB": {"Mn": 2.59, "Os": 0.82}}, "list_of_orders": [{"order": "parallel spins", "energy_meV_per_magnetic_atom": 0}, {"order": "spins opposed in 1/3 of the Mn–Os pairs at 2.94 Å and all at 5.23 Å", "energy_meV_per_magnetic_atom": 10.1}, {"order": "the ground state's order (spins opposed in 2/3 of the Mn–Os pairs at 2.94 Å and none at 5.23 Å)", "energy_meV_per_magnetic_atom": 11.6}, {"order": "spins opposed in 1/3 of the Mn–Os pairs at 2.94 Å and half at 5.23 Å", "energy_meV_per_magnetic_atom": 13.9}, {"order": "spins opposed in all of the Mn–Os pairs at 2.94 Å and half at 5.23 Å", "energy_meV_per_magnetic_atom": 26}]}, "structure": {"cell": {"a": 5.098, "c": 10.502}, "sites": [["Pb", "2b", 0, 0, 0], ["Mn", "2c", "1/3", "2/3", 0.25], ["Os", "2d", "2/3", "1/3", 0.25], ["O", "12i", -0.0028, 0.3791, 0.6499]], "relaxed_in": "r²SCAN+U (U = 1.7 eV on Mn)", "starting_structure": "a calculated one from the Alexandria database"}, "ground_state": {"method": "r²SCAN+U", "program": "dft", "energy_above_hull_meV_per_atom": 17}, "notes_on_the_results": {"notes": ["By their coarse meshes of k-points, the list's energies can be several meV off.", "The magnetic order is undecided, since the lowest states are too close to rank with confidence. One of them has a net moment of 5.0 μB per formula unit, and the values are for another. Spins are opposed in 2/3 of the Mn–Os pairs at 2.94 Å. The spins form alternating (110) layers, 2.5 Å apart.", "This is the lowest state found from 14 collinear starts. The list's distances and energies, per Mn or Os atom, are from rougher runs with fewer k-points, on the structure relaxed from parallel spins. With the two compared states relaxed and with the full k-points, this state lies 0.7 meV per Mn or Os atom below parallel spins. The list leaves out further states, from +14.6 up.", "In its magnetic order, a distortion strains the crystal by up to 0.8% and shifts atoms by up to 0.03 Å, which is averaged out in the structure that is given. Before that averaging, Os has 6 O (2 at 1.90, 2 at 1.91 and 2 at 1.94 Å).", "The electrons with a U may settle in several states, and this is the lowest that a search found in this cell.", "The crystal comes out as a metal with its U, which suits insulators: a U favours moments, and an order of charges or orbitals that would open a gap can be missed."]}}